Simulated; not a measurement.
{"formula": "Ni4SnSe8", "space_group": "F-43m", "property": "magnetic ground state among collinear orders", "method": {"name": "r²SCAN", "program": "dft", "known_error": "On metals of V to Ni other than oxides and halides in our tests, it told rightly whether a magnet has a net moment or is an antiferromagnet in 82 of 96, made strong magnets' net moments 14% too large on average, and gave moments to 13 of 22 that have no magnetic order. Its competing phases and elements may have used any of our builds. Put on one zero, their energies agreed within 0.13 meV per atom in nine of ten, but about one magnetic run in fifty ended in another state."}, "notes": ["The moments are spins alone, and a site's is that within a sphere whose radius is about 0.4 of its atom's shortest bond.", "The values with spin–orbit coupling rest on a further run, with no atom moved and the spins started along c. All the others leave it out.", "Plain r²SCAN's moments in the antiferromagnetic metals that we tested were about right where the measured ones are large, but 1 to 2 μB too high where those are about 2 μB or less. Plain r²SCAN also gives moments, small or large, to many metals that have no magnetic order.", "Without a U, r²SCAN can turn an insulating sulfide or selenide with moments into a metal, as r²SCAN did GaV₄S₈ in our tests, though most such metals had no gap in HSE06 either."], "caution": "Some of these results are doubtful; see the notes after them.", "values": {"magnetic_order": "antiferromagnetic", "kind_of_order_is_decided_in_this_method": false, "net_moment_μB_per_formula_unit": 0.0, "site_moments_μB": {"Ni": [0.67, -0.67]}, "with_spin_orbit": {"sizes_of_spin_moments_μB": {"Ni": 0.66}}, "without_it_on_the_same_k_points": {"sizes_of_spin_moments_μB": {"Ni": 0.66}}, "list_of_orders": [{"order": "the ground state's order (spins opposed in 2/3 of the Ni–Ni pairs at 3.47 Å, none at 3.87 Å and 2/3 at 6.36 Å)", "energy_meV_per_magnetic_atom": 0.0}, {"order": "parallel spins", "energy_meV_per_magnetic_atom": 0}, {"order": "spins opposed in half of the Ni–Ni pairs at 3.47 Å, half at 3.87 Å and half at 6.36 Å", "energy_meV_per_magnetic_atom": 3.3}, {"order": "spins opposed in 2/3 of the Ni–Ni pairs at 3.47 Å, 2/3 at 3.87 Å and 2/3 at 6.36 Å", "energy_meV_per_magnetic_atom": 8.9}]}, "structure": {"cell": {"a": 10.362}, "sites": [["Ni", "16e", 0.3823, 0.3823, 0.3823], ["Sn", "4a", 0, 0, 0], ["Se", "16e", 0.1422, 0.1422, 0.1422], ["Se", "16e", 0.6124, 0.6124, 0.6124]], "relaxed_in": "r²SCAN", "starting_structure": "a calculated one from the Alexandria database"}, "ground_state": {"method": "r²SCAN", "program": "dft", "energy_above_hull_meV_per_atom": 88}, "notes_on_the_results": {"notes": ["By their coarse meshes of k-points, the list's energies can be several meV off.", "The magnetic order is undecided, since the lowest states are too close to rank with confidence. One of them has a net moment of 3.7 μB per formula unit, and the values are for another. Spins are opposed in 2/3 of the Ni–Ni pairs at 3.45 Å and in none at 3.88 Å. The spins form (100) layers 2.4 to 2.7 Å apart, two up and two down.", "This is the lowest state found from eight collinear starts. The list's distances and energies, per Ni, are from rougher runs with fewer k-points, on the structure relaxed from parallel spins. With the two compared states relaxed and with the full k-points, this state lies 2.8 meV per Ni below parallel spins. The list leaves out further states, from +9.3 up.", "In its magnetic order, a distortion strains the crystal by up to 1.6% and shifts atoms by up to 0.02 Å, which is averaged out in the structure that is given. Before that averaging, Ni has 6 Se at 2.38 to 2.55 Å."]}}